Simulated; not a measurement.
{"formula": "Ca3RhSn", "space_group": "Fmmm", "property": "electric field gradients and quadrupole couplings", "method": {"name": "r²SCAN", "program": "dft", "known_error": "In our tests on 74 crystals, 83 quadrupole couplings of various elements lay typically 10% from the measured ones, and within 25% four times in five, though small ones can be far off."}, "notes": ["The gradients are for atoms at rest. Vzz is the tensor's principal value of largest size. A coupling is the size of eQVzz/h, for the isotope's tabulated quadrupole moment Q (Stone, IAEA, INDC(NDS)-0833, 2021). A site's number counts its element's sites in the structure's order.", "Spin–orbit coupling is left out, which can move the gradients at and beside Sn. In our tests it moved some heavy elements' by next to nothing, and Bi's in Bi₂Se₃ by over half."], "caution": "Some of these results are doubtful; see the notes after them.", "values": {"sites": {"Ca1": {"Vzz_1e21_V_per_m2": 1.75, "asymmetry": 0.62, "Vzz_axis": "along c", "isotope": "43Ca", "quadrupole_coupling_size_MHz": 1.72, "highest_NQR_line_MHz": 0.354}, "Ca2": {"Vzz_1e21_V_per_m2": 2.63, "asymmetry": 0.29, "Vzz_axis": "at 80° to its shortest bond (to Rh)", "isotope": "43Ca", "quadrupole_coupling_size_MHz": 2.6, "highest_NQR_line_MHz": 0.551}, "Rh": {"Vzz_1e21_V_per_m2": -8.31, "asymmetry": 0.89}, "Sn": {"Vzz_1e21_V_per_m2": 5.77, "asymmetry": 0.36}}}, "structure": {"cell": {"a": 6.716, "b": 9.718, "c": 16.228}, "sites": [["Ca", "8i", 0, 0, 0.1996], ["Ca", "16m", 0, 0.1966, 0.392], ["Rh", "8f", 0.25, 0.25, 0.25], ["Sn", "8g", 0.2085, 0, 0]], "relaxed_in": "r²SCAN", "starting_structure": "a calculated one from the Alexandria database"}, "ground_state": {"method": "r²SCAN", "program": "dft", "energy_above_hull_meV_per_atom": 97, "magnetic_order": "none"}, "notes_on_the_results": {"notes": ["At Rh and Sn, a coarser mesh of k-points may change the gradient by up to a quarter, or by 0.04 × 10²¹ V/m² where it is small.", "Where the asymmetry is near 1, Vzz's sign and axis say little."]}, "run_times": {"this_property": ["r²SCAN single point with electric field gradients, 2 runs (10 atoms): 9 s (720 k-points) and 25 s (1,500 k-points) on 16 vCPUs."]}}